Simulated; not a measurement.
{"material": "amorphous Zr₆₁Ti₂₀La₁₂Hf₇ oxide", "family": "amorphous high-κ oxides", "design": {"base": "Zr", "second": "La", "second_percent": 12, "third": "Hf", "third_percent": 7, "fourth": "Ti", "fourth_percent": 20, "nitrogen": 0}, "nominal_atomic_percent": {"Hf": 2.38, "La": 4.08, "O": 65.99, "Ti": 6.8, "Zr": 20.75}, "method": "One cell of this glass, which learned potentials quenched from the melt and DFT then relaxed. One cell's values scatter about the glass's. Springs kept the hot anions from pairing. So fast a quench leaves more disorder than a real glass has, and the composition may really crystallise or unmix. VASP then calculated the cells in r²SCAN+rVV10 at one k-point, without spin. A cell counts as relaxed if no force is over 0.15 eV/Å. A learned potential proposes how the ions follow a strain or a field, and directions in which it slides are pinned. That can leave one cell's modulus a fifth too high. The moduli are Voigt's averages, an upper bound. Neighbours are counted within 1.32 times the cation's usual distance to its three nearest anions, and their means are over the cations. The mean bond length averages each kind of bond's median. The formation energy is from the elements' crystals and molecules, whose runs had their own cutoff and k-meshes, with no correction. The electrons' responses are plain r²SCAN's. The spectrum is of independent electrons on a finer mesh, with the empty bands raised by HSE06's shift. Tauc's line is fitted where α is 30,000 to 200,000 per cm, and no gap is given where it ends well below the cells' lowest transitions. The index is at 633 nm, from ε∞ in a finite field, with that spectrum's dispersion.", "check_against_measurements": {"summary": "Against measurements on dense films and bulk glasses of oxides and oxynitrides, this method's mean error, and its root-mean-square error in a change, were: density 1% low and 5% (45 cases); Young's modulus 18% low and 21% (29 cases); index 1% high and 3% (34 cases); dielectric constant κ 3% low and 37% (76 cases); Tauc gap 13% low and 23% (31 cases, and 1 with no value). Over amorphous materials of all sorts, they were 1% high and 2% for 50 bond lengths, and 1% high and 13% for 53 coordination numbers. No formation energy or thermal conductivity was compared.", "properties": {"density": {"bar": "met", "least_change_taken_as_resolved": "12%"}, "Young's modulus": {"bar": "missed, with an error in a change of 21% (23% among films), against a bar of 11% and 64% for predicting no change", "least_change_taken_as_resolved": "26%"}, "refractive index": {"bar": "missed, with an error in a change of 4.1% among films, against a bar of 3.5% and 19% for predicting no change", "least_change_taken_as_resolved": "7%"}, "dielectric constant κ": {"bar": "missed, with an error in a change of 37% (45% among films), against a bar of 15% and 90% for predicting no change", "least_change_taken_as_resolved": "57%"}, "Tauc gap": {"bar": "missed, with an error in a change of 23%, against a bar of 9% and 39% for predicting no change", "least_change_taken_as_resolved": "26%"}, "mean bond length": {"bar": "missed, with an error in a change of 2.7% among films, against a bar of 2% and 22% for predicting no change", "least_change_taken_as_resolved": "4%"}, "mean coordination number": {"bar": "missed, with an error in a change of 13% (15% among films), against a bar of 10% and 69% for predicting no change", "least_change_taken_as_resolved": "17%"}}}, "known_limit": "In the comparison with measurements, five of nine films with much La or Zr had a calculated κ of 1.6 to 1.8 times the measured one, though two of LaLuO₃ had a third too little. So a rise in κ that comes from adding either may not be real.", "atoms_in_the_cell": {"Hf": 2, "La": 4, "O": 66, "Ti": 7, "Zr": 21}, "density_g_per_cm3": 5.584, "youngs_modulus_gpa": 129.804, "mean_coordination": 6.441, "mean_bond_length_angstrom": 2.15, "formation_energy_ev_per_atom": -3.624, "bulk_modulus_gpa": 112.372, "shear_modulus_gpa": 49.639, "failures": [], "structure_from_the_learned_potential": {"cubic_cell_side_angstrom": 10.806, "positions_angstrom": {"Hf": [[0.135, 5.314, 3.225], [3.031, 8.544, 9.777]], "La": [[0.008, 9.466, 3.841], [7.124, 0.927, 2.175], [4.218, 1.916, 10.161], [1.956, 1.77, 6.331]], "O": [[3.576, 10.529, 5.844], [3.943, 7.579, 5.094], [8.026, 8.554, 8.749], [6.148, 10.657, 4.001], [6.659, 5.41, 1.183], [3.672, 1.212, 8.001], [6.77, 6.249, 9.182], [10.105, 7.636, 6.857], [3.723, 6.179, 1.19], [10.495, 7.804, 9.426], [10.232, 10.52, 9.57], [10.494, 5.319, 1.162], [1.925, 6.553, 10.185], [0.736, 2.17, 8.511], [4.0, 4.948, 9.003], [10.085, 7.147, 3.732], [9.461, 0.63, 2.95], [8.524, 5.121, 2.95], [8.018, 6.225, 7.05], [10.753, 5.26, 8.041], [4.037, 3.849, 0.806], [2.197, 4.306, 6.764], [6.141, 3.76, 9.453], [6.868, 6.985, 4.561], [6.24, 9.161, 6.189], [8.092, 3.19, 1.118], [4.803, 7.534, 9.857], [1.471, 6.574, 2.12], [9.939, 5.264, 5.273], [2.004, 0.9, 10.766], [6.054, 1.136, 6.537], [7.269, 8.808, 2.609], [10.464, 2.008, 0.715], [0.775, 10.342, 6.282], [8.717, 6.924, 0.329], [8.778, 4.559, 9.703], [1.39, 0.609, 2.796], [10.398, 2.682, 6.203], [1.323, 8.019, 5.149], [4.319, 5.083, 3.978], [1.687, 9.179, 8.342], [5.263, 7.154, 2.781], [2.443, 6.762, 7.253], [8.1, 3.491, 7.086], [3.508, 9.045, 2.938], [6.094, 10.266, 8.625], [8.783, 10.705, 7.333], [7.918, 10.111, 0.396], [1.756, 8.892, 0.59], [8.786, 9.199, 5.0], [5.815, 3.099, 3.053], [5.338, 6.427, 6.999], [10.069, 8.832, 1.625], [8.852, 1.911, 9.232], [6.971, 4.367, 5.026], [4.153, 1.238, 1.783], [10.38, 3.268, 3.506], [3.963, 10.062, 10.675], [1.752, 3.895, 10.309], [1.916, 3.928, 2.394], [1.802, 5.631, 4.512], [3.744, 2.344, 4.662], [4.981, 3.876, 6.593], [6.636, 1.397, 10.514], [7.744, 1.793, 4.678], [4.127, 8.976, 7.883]], "Ti": [[0.415, 1.21, 10.073], [4.771, 10.784, 7.277], [8.302, 8.573, 1.236], [2.293, 4.954, 0.893], [7.634, 2.953, 10.186], [10.753, 1.742, 2.457], [8.589, 5.036, 1.115]], "Zr": [[9.887, 3.339, 8.054], [6.031, 8.054, 8.187], [7.578, 10.7, 5.684], [8.904, 3.447, 5.034], [8.941, 6.63, 8.864], [2.871, 10.407, 1.542], [5.739, 2.636, 5.145], [3.248, 6.962, 3.142], [5.167, 5.608, 10.544], [8.702, 7.144, 5.25], [7.918, 10.766, 9.295], [6.542, 4.824, 7.583], [0.256, 7.414, 0.511], [3.808, 5.523, 5.994], [3.775, 2.972, 2.732], [5.62, 8.673, 4.124], [0.757, 6.229, 6.168], [6.31, 5.422, 3.257], [10.493, 9.445, 7.845], [2.559, 8.902, 6.426], [2.064, 5.06, 8.729]]}}, "structure_relaxed_by_dft": {"cubic_cell_side_angstrom": 10.786, "positions_angstrom": {"Hf": [[0.137, 5.298, 3.218], [3.032, 8.521, 9.754]], "La": [[0.032, 9.455, 3.823], [7.082, 0.91, 2.165], [4.235, 1.908, 10.127], [1.936, 1.749, 6.309]], "O": [[3.603, 10.482, 5.81], [3.944, 7.556, 5.098], [8.028, 8.548, 8.738], [6.115, 10.652, 4.017], [6.655, 5.417, 1.184], [3.648, 1.2, 7.974], [6.764, 6.226, 9.166], [10.112, 7.623, 6.837], [3.712, 6.184, 1.176], [10.475, 7.799, 9.406], [10.213, 10.506, 9.574], [10.472, 5.304, 1.165], [1.925, 6.56, 10.152], [0.74, 2.166, 8.5], [3.992, 4.937, 8.968], [10.062, 7.129, 3.713], [9.445, 0.635, 2.925], [8.512, 5.078, 2.958], [7.971, 6.268, 7.033], [10.715, 5.255, 8.039], [4.043, 3.85, 0.798], [2.167, 4.309, 6.751], [6.133, 3.744, 9.427], [6.857, 6.97, 4.542], [6.258, 9.126, 6.18], [8.071, 3.17, 1.133], [4.796, 7.511, 9.826], [1.46, 6.572, 2.112], [9.908, 5.261, 5.266], [2.032, 0.902, 10.743], [6.049, 1.132, 6.542], [7.249, 8.814, 2.621], [10.462, 2.034, 0.691], [0.792, 10.305, 6.259], [8.717, 6.909, 0.333], [8.768, 4.541, 9.71], [1.389, 0.621, 2.802], [10.374, 2.67, 6.192], [1.355, 7.984, 5.085], [4.293, 5.064, 3.956], [1.683, 9.172, 8.336], [5.243, 7.139, 2.781], [2.426, 6.758, 7.239], [8.093, 3.512, 7.07], [3.483, 9.028, 2.947], [6.071, 10.241, 8.614], [8.769, 10.693, 7.327], [7.91, 10.097, 0.412], [1.749, 8.884, 0.592], [8.796, 9.202, 4.988], [5.802, 3.1, 3.056], [5.312, 6.408, 6.985], [10.041, 8.824, 1.624], [8.815, 1.906, 9.203], [6.939, 4.358, 5.041], [4.176, 1.234, 1.775], [10.375, 3.257, 3.504], [3.979, 10.024, 10.671], [1.748, 3.896, 10.296], [1.911, 3.931, 2.387], [1.802, 5.608, 4.497], [3.713, 2.334, 4.649], [4.95, 3.854, 6.576], [6.615, 1.386, 10.501], [7.734, 1.785, 4.669], [4.12, 8.949, 7.866]], "Ti": [[0.435, 1.2, 10.058], [4.76, 10.752, 7.263], [8.276, 8.551, 1.244], [2.293, 4.962, 0.893], [7.614, 2.94, 10.175], [10.731, 1.746, 2.443], [8.576, 5.015, 1.115]], "Zr": [[9.869, 3.323, 8.048], [6.037, 8.025, 8.147], [7.579, 10.691, 5.671], [8.88, 3.447, 5.017], [8.928, 6.606, 8.85], [2.881, 10.389, 1.54], [5.712, 2.611, 5.141], [3.226, 6.954, 3.149], [5.16, 5.592, 10.515], [8.683, 7.154, 5.236], [7.894, 10.738, 9.287], [6.516, 4.814, 7.554], [0.256, 7.413, 0.512], [3.785, 5.502, 5.972], [3.767, 2.971, 2.723], [5.589, 8.657, 4.134], [0.746, 6.211, 6.152], [6.293, 5.407, 3.255], [10.463, 9.422, 7.846], [2.546, 8.877, 6.412], [2.05, 5.05, 8.712]]}}, "run_times": ["melt and quench on the learned potential PET-MAD-S 1.6 (with VASP's single points, to correct its pressure), 6 runs (97 to 103 atoms): 7,205 to 9,702 s each on 4 vCPUs (AMD EPYC).", "r²SCAN+rVV10 relaxation in VASP, 6 runs (97 to 103 atoms): 512 to 2,250 s each on 16 vCPUs (AMD EPYC, Intel Xeon).", "r²SCAN response to a field in VASP, 4 runs (97 to 103 atoms): 1,470 to 3,840 s each on 16 vCPUs (AMD EPYC, Intel Xeon).", "r²SCAN+rVV10 force constants in VASP, 4 runs (97 to 103 atoms): 622 to 1,397 s each on 16 vCPUs (AMD EPYC, Intel Xeon).", "r²SCAN+rVV10 elastic constants in VASP, 6 runs (97 to 103 atoms): 1,096 to 3,556 s each on 16 vCPUs (AMD EPYC, Intel Xeon).", "HSE06 levels in VASP, 4 runs (97 to 103 atoms): 227 to 364 s each on 16 vCPUs (AMD EPYC, Intel Xeon).", "r²SCAN optical spectrum in VASP, 4 runs (97 to 103 atoms): 775 to 1,597 s each on 16 vCPUs (AMD EPYC, Intel Xeon)."]}